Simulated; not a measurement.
{"material": "amorphous P₀.₈Y₀.₂O₂.₃ on GaN", "family": "amorphous insulators on GaN and silicon carbide", "design": {"channel": "GaN", "host": "P", "guest": "Y", "share": 0.2, "nitrogen": 0}, "what": "band alignment of amorphous P₀.₈Y₀.₂O₂.₃ on GaN(0001)", "method": "The line-up is the mean of 10 stacks in r²SCAN, and the insulator's edges are the median of 6 vibrating cells in dielectric-dependent PBE0. All were quenched with the learned potential PET-MAD. The channel's edges are HSE06's, with spin–orbit coupling. The code is our DFT code, but for the channel's lattice and spin–orbit shift and the permittivity, which are VASP's. The interfaces are abrupt, with no interlayer. A stack has a gap if r²SCAN gives it over 0.3 eV at its one k-point. The others are averaged in, and the barriers are unsound if they are the majority. The optical permittivity is from r²SCAN in VASP.", "check_against_measurements": {"summary": "Barriers for holes were compared with 18 photoemission values from three groups, mostly of simple oxides on GaN. A change of insulator within one group's values was 0.63 eV off, against 1.03 eV for predicting no change, but among the metal oxides alone it was hardly better than predicting no change. Barriers for electrons failed the same check (1.6 eV off, no better than no change), and oxynitrides, the interface's own dipole and the other properties are unchecked.", "properties": {"barrier for holes": {"bar": "missed, with an error in a change of 0.63 eV, where 0.5 was allowed and predicting no change gives 1.03", "least_change_taken_as_resolved": "0.65 eV"}}, "failed": {"barrier for electrons": "an error in a change of 1.63 eV, against a bar of 0.50 and 1.60 for predicting no change"}}, "known_limit": "Against 12 measured cases on GaN and SiC, ten of this method's conduction edges were within about 0.8 eV, as often high as low. MgO's was about 3 eV too low, and that of an oxide of Al and Ti 1.5 eV too high. So a change in the barrier for electrons between insulators was no better than predicting none.", "caveats": ["By our own rule, a cell is partly crystallised if its cations' strongest Bragg peak is over half a perfect crystal's. Glassy ones have 0.15 to 0.4 of it, and some lie between.", "The hybrid's gaps of these glasses can miss those of real films by about 2 eV either way. Silica's is 9.9 eV against a measured 8.9 (Afanas'ev and Stesmans, 2000), and MgO's barriers on GaN are 2.3 eV for holes and 0.1 for electrons, against a measured 1.2 and 2.8 (Supardan and colleagues, 2019)."], "percent_of_stacks_with_a_gap": 70.0, "channel_gap_ev": 3.154, "values": {"electron_barrier_ev": 4.526, "hole_barrier_ev": 1.594, "insulator_gap_ev": 9.274, "density_g_cm3": 2.424, "optical_permittivity": 2.179}, "standard_errors_of_sampling": {"electron_barrier_ev": 0.272, "hole_barrier_ev": 0.253, "insulator_gap_ev": 0.193, "density_g_cm3": 0.059, "optical_permittivity": 0.029}, "partly_crystallised_but_counted_with_the_rest": {"stacks": "0 of 10", "cells_of_the_glass": "0 of 6"}, "definitions": "The barrier for holes is the channel's valence edge less the insulator's, and that for electrons is the insulator's conduction edge less the channel's. By our own rule, the glass's valence edge passes over one filled level for every 20 anions, which in oxides usually puts it 0.2 to 0.7 eV under the highest, and with nitrogen can put it further. Its conduction edge passes over up to as many empty levels that are spread over fewer than ten atoms.", "run_times": ["r²SCAN and HSE06 on the channel's crystal in our DFT code (4 atoms): 11 s on 16 vCPUs (Intel Xeon).", "melt, quench and vibrations of the glass with PET-MAD, 6 runs (112 atoms): 2,803 to 3,543 s each on 4 vCPUs (AMD EPYC).", "r²SCAN relaxation of the glass in our DFT code, 6 runs (112 atoms): 217 to 678 s each on 16 vCPUs (AMD EPYC).", "levels of the glass in our DFT code, once with HSE06 and twice with dielectric-dependent PBE0, 6 runs (112 atoms): 293 to 518 s each on 16 vCPUs (AMD EPYC, Intel Xeon).", "melt and quench of the insulator on the channel with PET-MAD, 10 runs (289 atoms): 969 to 1,765 s each on 16 vCPUs (AMD EPYC, Intel Xeon).", "r²SCAN relaxation of the stack in our DFT code, 10 runs (379 atoms): 657 to 1,881 s each on 16 vCPUs (Intel Xeon)."]}